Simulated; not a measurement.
{"formula": "Bi2OS2", "space_group": "P4/nmm", "property": "Seebeck coefficient against doping and temperature", "of": {"carriers": "electrons"}, "method": {"name": "Boltzmann equation at a constant relaxation time, on HSE06's bands with spin–orbit coupling, as our own script fitted them to its levels and r²SCAN's", "program": "The DFT code and BoltzTraP2 26.3.1", "known_error": "In our tests on 16 doped crystals with gaps under 1 eV in r²SCAN, it missed 66 measured coefficients by 20 μV/K in the median, and nine in ten by under 70. Our checks add no k-points between the lines that a note describes, so a value can occasionally be off by several times what they show, above all where many bands cross near an edge, as in a supercell."}, "notes": ["The undoped values hang on the gap, and the coefficient above all on the assumption that electrons and holes have the same relaxation time. At 300 K they hold only for a perfect crystal, since a real one's defects can outnumber so few carriers.", "Each mass is that of one parabolic band with as many electrons and the same conductivity or Seebeck coefficient. Those are of the electrons alone, and count the undoped crystal's own among them.", "While one sign of carrier conducts, the coefficient depends on how the relaxation time changes with energy, and not on its length. The second set of values has scattering in proportion to the density of states, which in doped crystals missed measurements by more, nearly always falling short, and sometimes had the wrong sign.", "The highest power factor is sought among the dopings of 10¹⁷ to 10²¹ per cm³ that give the coefficient the carriers' own sign, and leave the Fermi level within 0.5 eV of the gap.", "Doping only moves the Fermi level in the static crystal's bands, which is crude at 10²¹ per cm³. Phonon drag and polarons are left out, and whether the crystal can be so doped or so heated isn't calculated.", "The remaining notes are on the crystal's structure and ground state.", "The ground state's two gaps alone don't show whether spin–orbit coupling has inverted the bands.", "Without spin–orbit coupling, the gap in r²SCAN+rVV10 of a compound of Pb, Bi or Po can be far wider than the real one, as it is in PbTe and Bi₂Te₃.", "With spin–orbit coupling a gap in r²SCAN+rVV10 is usually too narrow, unless the bands are inverted, so it needn't be nearer the real one than the gap without."], "caution": "Some of these results are doubtful; see the notes after them.", "values": {"net_doping_per_cm3": [1e+18, 1e+19, 1e+20, 1e+21], "seebeck_coefficient_microvolt_per_K": {"300 K": [-470, -272, -89, -18], "600 K": [-505, -336, -143, -39], "900 K": [-156, -344, -182, -61]}, "seebeck_coefficient_with_scattering_by_density_of_states_microvolt_per_K": {"300 K": [-468, -271, -86, 1], "600 K": [-498, -325, -125, -1], "900 K": [-174, -325, -153, -7]}, "seebeck_coefficient_by_axis_microvolt_per_K": {"a": {"300 K": [-470, -272, -89, -18], "600 K": [-505, -336, -143, -39], "900 K": [-156, -344, -182, -61]}, "c": {"300 K": [null, null, null, null], "600 K": [null, null, null, null], "900 K": [null, null, null, null]}}, "conductivity_over_relaxation_time_1e18_per_ohm_m_s": {"300 K": [0.15, 1.5, 13, 80], "600 K": [0.14, 1.4, 13, 80], "900 K": [0.48, 1.3, 12, 80]}, "conductivity_over_relaxation_time_by_axis_1e18_per_ohm_m_s": {"a": {"300 K": [0.23, 2.2, 20, 120], "600 K": [0.21, 2.0, 19, 120], "900 K": [0.71, 2.0, 18, 120]}, "c": {"300 K": [null, null, null, null], "600 K": [null, null, null, null], "900 K": [null, null, null, null]}}, "undoped_seebeck_coefficient_microvolt_per_K": {"300 K": -150, "600 K": -75, "900 K": -56}, "undoped_seebeck_coefficient_with_scattering_by_density_of_states_microvolt_per_K": {"300 K": -283, "600 K": -123, "900 K": -83}, "undoped_seebeck_coefficient_by_axis_microvolt_per_K": {"a": {"300 K": -151, "600 K": -75, "900 K": -56}, "c": {"300 K": null, "600 K": null, "900 K": null}}, "undoped_conductivity_over_relaxation_time_1e18_per_ohm_m_s": {"300 K": 4.2e-05, "600 K": 0.04, "900 K": 0.45}, "undoped_conductivity_over_relaxation_time_by_axis_1e18_per_ohm_m_s": {"a": {"300 K": 6.4e-05, "600 K": 0.059, "900 K": 0.67}, "c": {"300 K": null, "600 K": null, "900 K": null}}, "undoped_carriers_of_each_sign_per_cm3": {"300 K": 160000000000000.0, "600 K": 1.6e+17, "900 K": 2e+18}, "fermi_level_above_the_conduction_band_bottom_eV": {"300 K": [-0.09, -0.03, 0.07, 0.47], "600 K": [-0.22, -0.1, 0.05, 0.46], "900 K": [-0.29, -0.18, 0.02, 0.45]}, "conductivity_mass_in_electron_masses": {"300 K": [0.19, 0.19, 0.21, 0.35], "600 K": [0.21, 0.21, 0.22, 0.35], "900 K": [0.22, 0.22, 0.24, 0.35]}, "seebeck_mass_in_electron_masses": {"300 K": [0.83, 0.81, 0.68, 0.6], "600 K": [0.69, 0.68, 0.61, 0.65], "900 K": [0.62, 0.62, 0.59, 0.69]}, "highest_power_factor_over_relaxation_time_1e10_W_per_m_K2_s": {"300 K": 14, "600 K": 27, "900 K": 40}, "doping_at_that_power_factor_per_cm3": {"300 K": 3e+19, "600 K": 7e+19, "900 K": 1e+20}, "seebeck_coefficient_at_that_power_factor_microvolt_per_K": {"300 K": -172, "600 K": -171, "900 K": -166}, "gap_of_these_bands_eV": 0.64}, "structure": {"origin_choice": 2, "cell": {"a": 3.948, "c": 13.913}, "sites": [["Bi", "2c", 0.25, 0.25, 0.0898], ["Bi", "2c", 0.25, 0.25, 0.6331], ["O", "2a", 0.75, 0.25, 0], ["S", "2c", 0.25, 0.25, 0.3924], ["S", "2c", 0.25, 0.25, 0.8129]], "relaxed_in": "r²SCAN+rVV10", "starting_structure": "a calculated one from the Materials Project"}, "ground_state": {"method": "r²SCAN+rVV10", "program": "dft", "energy_above_hull_meV_per_atom": 0, "magnetic_order": "none"}, "notes_on_the_results": {"notes": ["The bands are r²SCAN's, corrected by a fit to HSE06's own levels at 45 k-points. Near the edges the fit misses a point that is left out of it by about 2 meV, on average.", "The bands have a gap of 0.64 eV, against a gap of 0.51 eV in r²SCAN with spin–orbit coupling. HSE06 was made self-consistent on a thin k-mesh, which can widen a narrow gap by about 0.05 eV.", "The sums count the calculated bands' states within 1.2 eV of the band edges, with BoltzTraP2's limit on the Fermi function's argument (fd._FD_XMAX) set to 60. For the second set, our script finds the mean squared velocity at each energy in bins of 0.005 meV, on up to eight randomly shifted k-meshes.", "BoltzTraP2 interpolated the bands from 532 k-points that symmetry leaves distinct, and misses further points near the edges by about 1 meV. The crystal's lattice planes lie up to 13.9 Å apart, so each k-point near a band edge was put on a line of 16 across the zone, at right angles to those planes. As a check, the sums were repeated with lines of half as many, and with a Fourier series that is smoother from one line to the next, each time with other random shifts. That changes the given tables of Seebeck coefficients and conductivities by 1% or less, with a coefficient's size taken as at least 86 μV/K and at most 500. Any that it changes by over 5%, or doesn't give, is null, as is an axis's coefficient wherever its conductivity is. So is any mass or power factor that rests on one, or itself changes by over 10%, or whose best doping isn't settled. The values along an axis are null wherever it conducts under 2% as well as the best, since the fit's errors of a few meV can exceed the bands' own dispersion along it.", "The undoped crystal's own electrons and holes change the coefficient by 10 μV/K or more up to 10¹⁸ per cm³ at 600 K and up to 10¹⁹ at 900 K, and the second set's often at heavier doping and lower temperature too. Those values hang on the gap, and on giving electrons and holes the same relaxation time.", "The values without an axis are for grains of all orientations side by side. It can conduct under 5% as well along c as it does at best, so the coefficient there is of little use, and a few carriers of the other sign can set it."]}, "run_times": {"this_property": ["r²SCAN single point, 2 runs (10 atoms): 5 s (50 k-points) and 6 s (196 k-points) on 4 vCPUs.", "r²SCAN single point with band energies, 6 runs (10 atoms, 50 k-points): from 5 s (bands at 7 k-points) to 9 s (bands at 10 k-points) on 4 vCPUs, summing to 46 s.", "r²SCAN+SOC single point with band energies, 6 runs (10 atoms, 50 k-points): from 28 s (bands at 68 k-points) to 93 s (bands at 127 k-points) on 16 vCPUs, summing to 5.8 min.", "r²SCAN+SOC single point with band energies (10 atoms, 50 k-points, bands at 6 k-points): 28 s on 4 vCPUs (AMD EPYC).", "Gaussian-process model of a hybrid's correction to the bands, 3 runs: 1 to 2 s each on 4 vCPUs (Intel Xeon), summing to 4 s.", "HSE06+SOC single point with band energies, 2 runs (10 atoms, 18 k-points, light settings): 9.1 min (bands at 17 k-points) and 10 min (bands at 22 k-points) on 16 vCPUs (AMD EPYC).", "BoltzTraP2, band interpolation and Boltzmann transport, 3 runs (10 atoms, 6 bands): from 14 s to 23 s (both of those: 532 irreducible k-points) on 4 vCPUs (AMD EPYC), summing to 55 s.", "Together these used 6.8 vCPU-hours."]}}